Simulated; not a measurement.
{"title": "HF breaking the Si–Ge dimer bond of (*GeH)(*Si)₂Si(OH), with H₂O as the proton's relay, on Si₀.₅Ge₀.₅(100), with OH on each dimer's Si and H on its Ge, on alternate sides of the row, at site 6", "sort": "cleavage of a dimer bond", "process": "chemical etching, by neutral molecules or atoms in a vacuum, with no ions, light or solvent", "equation": "(*GeH)(*Si)₂Si(OH) + HF(g) + H₂O(g) → (*Si)₂SiF(OH) + *GeH₂ + H₂O(g)", "notation": "A star marks an atom that is bound to the rest of the solid, a dot a dangling bond, and (g) one molecule or atom in the gas.", "surface": "Si₀.₅Ge₀.₅(100), with OH on each dimer's Si and H on its Ge, on alternate sides of the row.", "molecules": ["HF, hydrogen fluoride", "H₂O, water"], "series": [{"series": "A molecule breaks one of a surface atom's bonds (the proton's relay: H₂O; the surface: Si₀.₅Ge₀.₅(100), with OH on each dimer's Si and H on its Ge, on alternate sides of the row; the site: 6; the bond: to *GeH (a dimer bond); the atom's end groups: (OH); the atom's bonds to the solid: 3)", "what_changes": "the etchant", "here": "HF"}, {"series": "A molecule breaks one of a surface atom's bonds (the etchant: HF; the surface: Si₀.₅Ge₀.₅(100), with OH on each dimer's Si and H on its Ge, on alternate sides of the row; the site: 6; the bond: to *GeH (a dimer bond); the atom's end groups: (OH); the atom's bonds to the solid: 3)", "what_changes": "the proton's relay", "here": "H₂O"}, {"series": "A molecule breaks one of a surface atom's bonds (the etchant: HF; the proton's relay: H₂O; the surface: Si₀.₅Ge₀.₅(100), with OH on each dimer's Si and H on its Ge, on alternate sides of the row; the site: 6; the atom's end groups: (OH); the atom's bonds to the solid: 3; the kind of bond: one to the solid)", "what_changes": "the bond", "here": "to *GeH (a dimer bond)"}, {"series": "A molecule breaks one of a surface atom's bonds (the etchant: HF; the proton's relay: H₂O; the atom's end groups: (OH); the atom's bonds to the solid: 3; the kind of bond: one to the solid)", "what_changes": "the surface and its site, and where an atom has unlike bonds the one that breaks", "here": "Si₀.₅Ge₀.₅(100), with OH on each dimer's Si and H on its Ge, on alternate sides of the row; site 6; (*GeH)(*Si)₂Si(OH); bond to *GeH (a dimer bond)"}], "method": {"slab": "The slab was cut from the bulk crystal, with 7 atomic layers and an H-capped back. The lowest 2 layers and their H are held. The best arrangements from annealing with the learned potential PET-MAD-S were at most 0.01 eV lower in DFT. For this record DFT relaxed all but the 32 held atoms of the slab's 84 (Ge₂₈Si₂₈H₂₄O₄), in a periodic cell of 11.07 by 11.07 Å at 90° (1.22 nm²) that is 27.5 Å high. The cell's sides and the held atoms' places were set beforehand, with our DFT code, another plane-wave PAW code.", "dft": "Plane-wave PAW DFT in VASP 6.6.1, with a cutoff of 500 eV, a 2×2 mesh of k-points shifted from Γ by 0.5 and 0.5 of a step, Gaussian smearing of 0.01 eV and a dipole correction. Each gas is one molecule in a box, at the same cutoff. The PAW datasets are VASP's F_GW_new, Ge_GW, Ge_d, H_GW, O_GW_new and Si, whose projectors are applied in real space on slabs. Of an element's two, the one with the d shell as valence is for its atoms in the bonds that the search named, those that leave, those bound to N, O or F before the step, and a gas's. Structures were converged on r²SCAN+rVV10's own forces, to 0.03 eV/Å unless a doubt says otherwise, by our optimiser, in which a learned potential only chooses the next point. Each energy is then a single point from a fresh start, with its total moment held at a whole number. Where a closed shell on a slab had orbitals that polarise easily, or a narrow gap, a start with opposed moments was tried too, and a triplet if that won, if the gap was narrow or, in r²SCAN+rVV10, if one atom had filled and empty levels close together. A molecule with a small gap was tried at other total moments. Other methods began from r²SCAN+rVV10's moments, and on a slab kept an open shell's total. The lowest state is given, and that search can miss a lower one. The values in HSE06-D3(BJ), rev-vdW-DF2 and RPBE are such single points on r²SCAN+rVV10's structures, and not those methods' own minima or saddles. RPBE has no dispersion term, so can put a state that dispersion binds, as it does a large adsorbed molecule, far too high. Short launches in RPBE start each run, seed its spins, and print the charges of r²SCAN+rVV10's orbitals, which they then hold still. Their energies and forces, of which VASP can warn, aren't used. HSE06's exact exchange is on VASP's coarser grid (PRECFOCK = Fast), which by an estimate puts about 1% of such cases off by 0.02 to 0.05 eV, or over 10% of a small value.", "search": "Paths were searched with the potential PET-MAD (PET-MAD-S 1.6, learned from r²SCAN without spin), with D3(BJ) added. From 1 choice of reacting atoms it relaxed 179 poses with the bonds half made, tried to climb from 26 of them to saddles, and drove the bonds from 42 other starts, and found 1 path. One of the lowest paths was then tried in DFT. Each saddle has a negative curvature in DFT, and was followed down on both sides. A lower path, or another reaction altogether, may exist. Any barrier between the gas and the path's start wasn't searched for in DFT. Beside those counts, a second search from 40 new starts, with another learned potential, offered DFT no further path. The lowest product was also sought by a second search, from new starts. Adsorbed forms were then sought again, by 234 relaxations on PET-MAD, this time also keeping those in which a proton passes to a base. DFT relaxed 1 of the new forms, which gave the adsorbed complex.", "clusters": "A value “on a cluster” is the slab's in HSE06-D3(BJ), plus the named method's less HSE06-D3(BJ)'s on H17FGe3O2Si6, which is cut from each structure around the reacting atoms, with H on its 12 cut bonds. A gas is its own cluster. Those runs are PySCF's, all-electron and scalar-relativistic (X2C), with density fitting and no counterpoise correction. The functionals are in x2c-TZVPPall with added diffuse functions, and the VV10 and rVV10 terms are evaluated on densities that were converged without them. Whatever the cluster leaves out, such as most of a molecule's binding by dispersion, stays the hybrid's. As a test of the cut, the change from r²SCAN+rVV10 to HSE06-D3(BJ) in the barrier differs by 0.10 eV between cluster and slab, or 12% of that value. In six steps of deposition, ωB97M-V's values on a cluster lay a mean 0.07 eV (6%) from its values on the whole slab in our DFT code, mostly binding more, and 0.19 eV (25%) for one adsorption.", "zero_point_terms": "They are harmonic, from the vibrations of 14 atoms at and around the reacting bonds, with all the others held. DFT's are from central differences of 0.03 Å, which soften the turning of an X–H, so that a free H₂'s or HF's reads up to about 200i cm⁻¹. "}, "known_errors": ["Where 17 saddles from the same search were set against experiments, mostly for small molecules on silicon and metals, r²SCAN+rVV10's energy from the gas was off by 0.38 eV on average (70% of their mean size), and too low in 16. Against seven measured activation energies of eliminations from silanes, halodisilanes and germanes in the gas, r²SCAN+rVV10 with zero-point terms was off by 0.18 eV on average (8%), and missed our mark on the changes between like reactions (0.28 eV off, or about 100% of their mean size). On those molecules ωB97M-V (7%) and CCSD(T) (5%) met our marks. The highest step of one atom's removal didn't predict the measured activation energies of eight whole etches of Si and SiO₂, and missed our mark. Three of those, all by halogens or their atoms, had a stage for which no path to a stable product was found, and the other five were off by 0.8 eV on average (about 80%). These checks, and any counts of repeated searches, are from calculations in our DFT code, another code. The quickest 26 of 28 steps that were searched afresh in both codes had the same sort of outcome, though in one a search found only a part of the path. Their r²SCAN+rVV10 barriers and other energies differed by a mean 0.018 eV (under 2%), and by at most 0.05 eV but for two reaction energies (0.13 and 0.28 eV), whose searches probably found different products. The other 2 weren't compared.", "In a random 44 steps with a whole barrier, a harder search from another seed moved that by a mean 0.04 eV (3%), and lowered no highest saddle by over 0.05 eV, but in two it found only a barrier 0.3 or 0.5 eV (5 or 48%) higher. Of eight with a partial or stray path, it lowered one by 1.05 eV (75% of those barriers' mean). Of 11 with no barrier, it gave a saddle in one. ", "Energies are electronic ones, extrapolated to no smearing, with no zero-point, thermal or entropy terms and no spin–orbit coupling. They hold for this slab and coverage, and the slab's size wasn't varied for this case.", "A lower adsorbed form may still lie nearby. "], "doubts": ["The alloy is one random arrangement, with each layer half Ge and every dimer Si–Ge, whereas Ge gathers at a real face."], "reacting_bonds": {"mechanism_searched": "The reacting Si atom gains F, and the Ge atom from which it parts gains H. The proton goes by way of H₂O, which takes it and gives up one of its own.", "site_and_mechanism": "by a relay", "bonds_to_form": ["Si55–F85", "O87–H86", "Ge54–H88"], "bonds_to_break": ["F85–H86", "O87–H88", "Si55–Ge54"]}, "outcome": "Three saddles were found on the path.", "values": [{"quantity": "barrier", "definition": "The energy of saddle 1 less that of the adsorbed complex. It's the path's largest rise from a minimum to a later saddle. The path itself starts 0.07 eV above the latter, and no barrier between those two was calculated. Each method takes its own largest such value, among the sound states that it calculated, so in RPBE it's from the path's start to saddle 2.", "eV": {"r²SCAN+rVV10": 0.83, "HSE06-D3(BJ)": 0.92, "rev-vdW-DF2": 0.77, "RPBE": 1.18, "ωB97M-V on a cluster": 0.89}, "agreement": "The slab's 3 methods with dispersion span 0.15 eV, or 18% of r²SCAN+rVV10's value.", "zero_point_term_to_add_eV": {"r²SCAN+rVV10": 0.01}}, {"quantity": "saddle's energy from the gas", "definition": "The energy of saddle 1 less that of the reactants apart. It's negative where the saddle lies below the gas's level. Each method takes its own largest such value, among the sound states that it calculated, so in RPBE it's from the reactants apart to saddle 2.", "eV": {"r²SCAN+rVV10": -0.49, "HSE06-D3(BJ)": -0.27, "rev-vdW-DF2": -0.44, "RPBE": 0.51, "ωB97M-V on a cluster": -0.24}, "agreement": "The slab's 3 methods with dispersion agree on the sign, and span 0.22 eV, or 45% of r²SCAN+rVV10's value. RPBE, without dispersion, has the opposite sign to r²SCAN+rVV10.", "zero_point_term_to_add_eV": {"r²SCAN+rVV10": 0.18}}, {"quantity": "reverse barrier", "definition": "The energy of saddle 1 less that of the path's end. It's the largest such rise on the way back from the path's end. Each method takes its own largest such value, among the sound states that it calculated, so in RPBE it's from the path's end to saddle 2.", "eV": {"r²SCAN+rVV10": 1.4, "HSE06-D3(BJ)": 1.41, "rev-vdW-DF2": 1.23, "RPBE": 1.46, "ωB97M-V on a cluster": 1.62}, "agreement": "The slab's 3 methods with dispersion span 0.18 eV, or 13% of r²SCAN+rVV10's value.", "zero_point_term_to_add_eV": {"r²SCAN+rVV10": 0.08}}, {"quantity": "largest rise", "definition": "Each method's own largest rise from one state to a later one, between the reactants and the products, among the states that it calculated. In r²SCAN+rVV10 it's from the adsorbed complex to saddle 1.", "eV": {"r²SCAN+rVV10": 0.83, "HSE06-D3(BJ)": 0.92, "rev-vdW-DF2": 0.77, "RPBE": 1.18, "ωB97M-V on a cluster": 0.89}, "agreement": "The slab's 3 methods with dispersion span 0.15 eV, or 18% of r²SCAN+rVV10's value.", "zero_point_term_to_add_eV": {"r²SCAN+rVV10": 0.01}}, {"quantity": "adsorption energy", "definition": "The energy of the adsorbed complex less that of the reactants apart. It's negative where the gas binds, before it reacts. Only places near the reacting sites were searched.", "eV": {"r²SCAN+rVV10": -1.32, "HSE06-D3(BJ)": -1.18, "rev-vdW-DF2": -1.21, "RPBE": -0.57, "ωB97M-V on a cluster": -1.13}, "agreement": "The slab's 3 methods with dispersion agree on the sign, and span 0.14 eV, or 11% of r²SCAN+rVV10's value. RPBE, without dispersion, has the same sign as r²SCAN+rVV10.", "zero_point_term_to_add_eV": {"r²SCAN+rVV10": 0.18}}, {"quantity": "reaction energy", "definition": "The energy of the products apart less that of the reactants apart. It's negative where the step releases energy. The surface after was relaxed from this path's end, and may not be in its lowest form.", "eV": {"r²SCAN+rVV10": -1.56, "HSE06-D3(BJ)": -1.37, "rev-vdW-DF2": -1.39, "RPBE": -0.91, "ωB97M-V on a cluster": -1.57}, "agreement": "The slab's 3 methods with dispersion agree on the sign, and span 0.19 eV, or 12% of r²SCAN+rVV10's value. RPBE, without dispersion, has the same sign as r²SCAN+rVV10.", "zero_point_term_to_add_eV": {"r²SCAN+rVV10": 0.03}}, {"quantity": "reaction energy before anything leaves", "definition": "The energy of the path's end less that of the reactants apart.", "eV": {"r²SCAN+rVV10": -1.89, "HSE06-D3(BJ)": -1.67, "rev-vdW-DF2": -1.67, "RPBE": -0.95, "ωB97M-V on a cluster": -1.86}, "agreement": "The slab's 3 methods with dispersion agree on the sign, and span 0.22 eV, or 12% of r²SCAN+rVV10's value. RPBE, without dispersion, has the same sign as r²SCAN+rVV10.", "zero_point_term_to_add_eV": {"r²SCAN+rVV10": 0.11}}, {"quantity": "desorption energy of what leaves", "definition": "The energy of the products apart less that of the path's end. It includes the surface's relaxation afterwards, and no barrier to it was searched for.", "eV": {"r²SCAN+rVV10": 0.33, "HSE06-D3(BJ)": 0.3, "rev-vdW-DF2": 0.28, "RPBE": 0.04, "ωB97M-V on a cluster": 0.29}, "agreement": "The slab's 3 methods with dispersion agree on the sign, and span 0.05 eV, or 15% of r²SCAN+rVV10's value. RPBE, without dispersion, has the same sign as r²SCAN+rVV10.", "zero_point_term_to_add_eV": {"r²SCAN+rVV10": -0.07}}], "rate_constants": {"about": "log₁₀ of rates in s⁻¹ over one saddle at one site, by harmonic transition-state theory. Each takes its method's energies, and r²SCAN+rVV10's quantum vibrations of the atoms that the zero-point terms cover, with those under 50 cm⁻¹ raised to that. The spread is that of the methods with dispersion. It isn't the whole error, since tunnelling, other paths, anharmonic motion and the other atoms' entropy are left out. None is given where a barrier is too low for the theory, or from a molecule that the method binds by under 3kT. They haven't been checked against measurements, and aren't rates of growth or etching.", "tables": [{"of": "From the adsorbed complex over saddle 1. The molecule can desorb instead, so this doesn't rank gases by how readily they react. In RPBE another of the path's rises is larger, so there the step can be slower than this.", "rates": [{"celsius": 25, "log10_per_second": {"r²SCAN+rVV10": -2.8, "HSE06-D3(BJ)": -4.3, "rev-vdW-DF2": -1.7, "RPBE": -5.8, "ωB97M-V on a cluster": -3.8}, "spread_in_decades": 2.6}, {"celsius": 250, "log10_per_second": {"r²SCAN+rVV10": 3.0, "HSE06-D3(BJ)": 2.1, "rev-vdW-DF2": 3.6, "RPBE": 1.2, "ωB97M-V on a cluster": 2.4}, "spread_in_decades": 1.5}, {"celsius": 600, "log10_per_second": {"r²SCAN+rVV10": 5.9, "HSE06-D3(BJ)": 5.4, "rev-vdW-DF2": 6.3, "RPBE": 4.9, "ωB97M-V on a cluster": 5.6}, "spread_in_decades": 0.9}]}, {"of": "Backwards from the path's end over saddle 1. The molecule can desorb instead, so this doesn't rank gases by how readily they react.", "rates": [{"celsius": 25, "log10_per_second": {"r²SCAN+rVV10": -13.9, "HSE06-D3(BJ)": -14.1, "rev-vdW-DF2": -11.1, "RPBE": null, "ωB97M-V on a cluster": -17.7}, "spread_in_decades": 6.6}, {"celsius": 250, "log10_per_second": {"r²SCAN+rVV10": -3.7, "HSE06-D3(BJ)": -3.8, "rev-vdW-DF2": -2.0, "RPBE": null, "ωB97M-V on a cluster": -5.8}, "spread_in_decades": 3.8}, {"celsius": 600, "log10_per_second": {"r²SCAN+rVV10": 1.7, "HSE06-D3(BJ)": 1.6, "rev-vdW-DF2": null, "RPBE": null, "ωB97M-V on a cluster": null}}]}]}, "notes": ["A separate search over sites and conformers found no product of this equation alone that lies more than 0.05 eV below this path's."], "states": {"about": "All of these are r²SCAN+rVV10's, unless a key names another method. An atom's number is its place in the cell, and a bonded neighbour is any atom within about 1.3 times the sum of the covalent radii, which at a saddle can be a mere contact. Energies count from the surface before the step, with any arriving gas far away. An imaginary wavenumber is from DFT's curvature along a direction that the optimiser's model gave, so its size is roughly a lower limit. Stiff vibrations are the harmonic ones above 1300 cm⁻¹, of the atoms around the reacting bonds alone. A slab's gap and edges are those of the whole thin slab at its k-points, surface states and underside included, so they aren't the material's own. Those points omit Γ, so they can overstate even the slab's gap, and serve only to compare states. Where a molecule has no bound empty level, its LUMO is a state of its box. The dipole is the whole cell's, and is positive where its positive end is on top. Bader's charges are left out where their basins were doubtful, and on a slab with covalent bonds between like atoms, where their signs can mislead. Hirshfeld's are on another scale, and are usually several times smaller. ", "in_order": [{"state": "the surface before the step", "is": "a minimum", "lengths_Å": {"Si55–Ge54": 2.47}, "stiff_vibrations_per_cm": [2044, 3798], "bonded_neighbours_Å": {"Ge54": "H81 1.54, Si43 2.40, Si55 2.47, Ge46 2.45", "Si55": "O82 1.66, Si47 2.35, Si48 2.36, Ge54 2.47"}, "hirshfeld_charges_e": {"Ge54": 0.04, "Si55": 0.17}, "gap_eV": {"r²SCAN+rVV10": 1.49, "HSE06-D3(BJ)": 1.89}, "band_edges_from_the_vacuum_eV": {"r²SCAN+rVV10": {"highest_filled": -4.72, "lowest_empty": -3.23}, "HSE06-D3(BJ)": {"highest_filled": -4.98, "lowest_empty": -3.09}}, "dipole_e_Å": 0.22}, {"state": "the first arriving gas", "is": "a molecule of HF", "lengths_Å": {"F85–H86": 0.92}, "stiff_vibrations_per_cm": [4055], "bonded_neighbours_Å": {"F85": "H86 0.92", "H86": "F85 0.92"}, "hirshfeld_charges_e": {"F85": -0.22, "H86": 0.22}, "homo_lumo_gap_eV": {"r²SCAN+rVV10": 9.72, "HSE06-D3(BJ)": 10.73}}, {"state": "the second arriving gas", "is": "a molecule of H₂O", "lengths_Å": {"O87–H88": 0.96}, "stiff_vibrations_per_cm": [1629, 3778, 3882], "bonded_neighbours_Å": {"O87": "H88 0.96, H89 0.96", "H88": "O87 0.96"}, "hirshfeld_charges_e": {"O87": -0.31, "H88": 0.15}, "homo_lumo_gap_eV": {"r²SCAN+rVV10": 7.19, "HSE06-D3(BJ)": 7.95}}, {"state": "the adsorbed complex", "is": "a minimum off the path, the lowest that was found with the gas whole, which may lie at another site", "energy_eV": -1.32, "lengths_Å": {"O87–H86": 1.52, "F85–H86": 0.99, "O87–H88": 0.97, "F85–H77": 1.83, "F85–H74": 2.12}, "stiff_vibrations_per_cm": [1608, 2032, 2773, 3626, 3712, 3785], "bonded_neighbours_Å": {"H74": "O73 0.97", "H77": "O76 0.97", "F85": "H86 0.99", "H86": "F85 0.99", "O87": "H89 0.97, H88 0.97", "H88": "O87 0.97"}, "hirshfeld_charges_e": {"H74": 0.14, "H77": 0.12, "F85": -0.18, "H86": 0.12, "O87": -0.21, "H88": 0.14}, "gap_eV": {"r²SCAN+rVV10": 1.48, "HSE06-D3(BJ)": 1.88}, "dipole_e_Å": 0.0}, {"state": "the path's start", "is": "a minimum", "energy_eV": -1.24, "lengths_Å": {"Si55–F85": 3.73, "O87–H86": 1.46, "Ge54–H88": 3.2, "F85–H86": 0.99, "O87–H88": 0.97, "Si55–Ge54": 2.48}, "stiff_vibrations_per_cm": [1657, 1998, 2713, 3395, 3429, 3751], "bonded_neighbours_Å": {"Ge54": "H81 1.55, Si43 2.40, Si55 2.48, Ge46 2.45", "Si55": "O82 1.64, Si47 2.35, Si48 2.37, Ge54 2.48", "F85": "H86 0.99", "H86": "F85 0.99", "O87": "H88 0.97, H89 0.98", "H88": "O87 0.97"}, "hirshfeld_charges_e": {"Ge54": 0.04, "Si55": 0.18, "F85": -0.2, "H86": 0.12, "O87": -0.21, "H88": 0.16}, "gap_eV": {"r²SCAN+rVV10": 1.49, "HSE06-D3(BJ)": 1.89}, "dipole_e_Å": -0.11}, {"state": "saddle 1", "is": "a saddle", "energy_eV": -0.49, "lengths_Å": {"Si55–F85": 1.79, "O87–H86": 1.02, "Ge54–H88": 2.62, "F85–H86": 1.47, "O87–H88": 1.0, "Si55–Ge54": 2.66}, "angles_deg": {"H86–F85–Si55": 139, "Ge54–Si55–F85": 82, "F85–H86–O87": 167, "H88–O87–H86": 101, "O87–H88–Ge54": 126, "Si55–Ge54–H88": 94}, "stiff_vibrations_per_cm": [1382, 1631, 1698, 1757, 2079, 2783, 3156, 3765], "bonded_neighbours_Å": {"Ge54": "H81 1.59, Si43 2.43, Si55 2.66, Ge46 2.43", "Si55": "O82 1.69, F85 1.79, Si48 2.37, Si47 2.42, Ge54 2.66", "F85": "Si55 1.79", "H86": "O87 1.02", "O87": "H88 1.00, H86 1.02, H89 1.06", "H88": "O87 1.00"}, "hirshfeld_charges_e": {"Ge54": 0.02, "Si55": 0.21, "F85": -0.19, "H86": 0.14, "O87": -0.12, "H88": 0.15}, "gap_eV": {"r²SCAN+rVV10": 1.44, "HSE06-D3(BJ)": 1.83}, "dipole_e_Å": 0.49}, {"state": "intermediate 1", "is": "a minimum", "energy_eV": -0.53, "lengths_Å": {"Si55–F85": 1.69, "O87–H86": 0.99, "Ge54–H88": 2.43, "F85–H86": 1.68, "O87–H88": 1.02, "Si55–Ge54": 2.98}}, {"state": "saddle 2", "is": "a saddle", "energy_eV": -0.52, "lengths_Å": {"Si55–F85": 1.68, "O87–H86": 0.99, "Ge54–H88": 2.41, "F85–H86": 1.69, "O87–H88": 1.02, "Si55–Ge54": 3.05}, "angles_deg": {"H86–F85–Si55": 136, "Ge54–Si55–F85": 75, "F85–H86–O87": 157, "H88–O87–H86": 102, "O87–H88–Ge54": 130, "Si55–Ge54–H88": 92}, "stiff_vibrations_per_cm": [1368, 1534, 1620, 1695, 1864, 2816, 3305, 3759], "bonded_neighbours_Å": {"Ge54": "H81 1.63, Si43 2.41, Ge46 2.43", "Si55": "O82 1.68, F85 1.68, Si48 2.35, Si47 2.37", "F85": "Si55 1.68", "H86": "O87 0.99", "O87": "H86 0.99, H88 1.02, H89 1.08", "H88": "O87 1.02"}, "hirshfeld_charges_e": {"Ge54": -0.04, "Si55": 0.25, "F85": -0.18, "H86": 0.15, "O87": -0.12, "H88": 0.13}, "gap_eV": {"r²SCAN+rVV10": 1.47, "HSE06-D3(BJ)": 1.87}, "dipole_e_Å": 0.5}, {"state": "intermediate 2", "is": "a minimum", "energy_eV": -0.54, "lengths_Å": {"Si55–F85": 1.67, "O87–H86": 0.99, "Ge54–H88": 2.4, "F85–H86": 1.72, "O87–H88": 1.02, "Si55–Ge54": 3.15}}, {"state": "saddle 3", "is": "a saddle", "energy_eV": -0.53, "lengths_Å": {"Si55–F85": 1.66, "O87–H86": 0.99, "Ge54–H88": 2.41, "F85–H86": 1.78, "O87–H88": 1.0, "Si55–Ge54": 3.28}, "angles_deg": {"H86–F85–Si55": 137, "Ge54–Si55–F85": 70, "F85–H86–O87": 159, "H88–O87–H86": 102, "O87–H88–Ge54": 129, "Si55–Ge54–H88": 91}, "stiff_vibrations_per_cm": [1424, 1594, 1639, 1695, 3126, 3407, 3760], "bonded_neighbours_Å": {"Ge54": "H81 1.63, Si43 2.41, Ge46 2.43", "Si55": "F85 1.66, O82 1.66, Si48 2.35, Si47 2.37", "F85": "Si55 1.66", "H86": "O87 0.99", "O87": "H86 0.99, H88 1.00, H89 1.15", "H88": "O87 1.00"}, "hirshfeld_charges_e": {"Ge54": -0.07, "Si55": 0.27, "F85": -0.19, "H86": 0.15, "O87": -0.13, "H88": 0.14}, "gap_eV": {"r²SCAN+rVV10": 1.47, "HSE06-D3(BJ)": 1.87}, "dipole_e_Å": 0.5}, {"state": "the path's end", "is": "a minimum", "energy_eV": -1.89, "lengths_Å": {"Si55–F85": 1.62, "O87–H86": 0.96, "Ge54–H88": 1.53, "F85–H86": 2.02, "O87–H88": 2.94, "Si55–Ge54": 4.27}, "stiff_vibrations_per_cm": [1645, 2034, 2126, 3693, 3782, 3810], "bonded_neighbours_Å": {"Ge54": "H88 1.53, H81 1.55, Si43 2.39, Ge46 2.44", "Si55": "F85 1.62, O82 1.64, Si47 2.34, Si48 2.35", "F85": "Si55 1.62", "H86": "O87 0.96", "O87": "H86 0.96, H89 0.97", "H88": "Ge54 1.53"}, "hirshfeld_charges_e": {"Ge54": 0.1, "Si55": 0.3, "F85": -0.16, "H86": 0.11, "O87": -0.33, "H88": -0.06}, "gap_eV": {"r²SCAN+rVV10": 1.56, "HSE06-D3(BJ)": 1.97}, "dipole_e_Å": -0.19}, {"state": "the surface after the step", "is": "a minimum", "lengths_Å": {"Si55–F85": 1.61, "Ge54–H88": 1.53, "Si55–Ge54": 4.25}, "stiff_vibrations_per_cm": [2032, 2134, 3785], "bonded_neighbours_Å": {"Ge54": "H88 1.53, H81 1.55, Si43 2.39, Ge46 2.43", "Si55": "F85 1.61, O82 1.64, Si47 2.34, Si48 2.35", "F85": "Si55 1.61", "H88": "Ge54 1.53"}, "hirshfeld_charges_e": {"Ge54": 0.1, "Si55": 0.3, "F85": -0.19, "H88": -0.06}, "gap_eV": {"r²SCAN+rVV10": 1.57, "HSE06-D3(BJ)": 1.97}, "band_edges_from_the_vacuum_eV": {"r²SCAN+rVV10": {"highest_filled": -4.84, "lowest_empty": -3.27}, "HSE06-D3(BJ)": {"highest_filled": -5.11, "lowest_empty": -3.13}}, "dipole_e_Å": 0.14}, {"state": "the leaving gas", "is": "a molecule of H₂O", "lengths_Å": {"O87–H86": 0.96}, "stiff_vibrations_per_cm": [1629, 3779, 3882], "bonded_neighbours_Å": {"H86": "O87 0.96", "O87": "H89 0.96, H86 0.96"}, "hirshfeld_charges_e": {"H86": 0.15, "O87": -0.31}, "homo_lumo_gap_eV": {"r²SCAN+rVV10": 7.2, "HSE06-D3(BJ)": 7.96}}]}, "structures": {"about": "Positions in Å of the reacting groups and the atoms that hold them, with the vacuum along +z. The minima and saddles are r²SCAN+rVV10's. The slab is periodic in its plane, so two bonded atoms may be printed a cell apart.", "the path's start": "Si43 4.08 9.76 13.86; Ge46 1.29 6.97 13.95; Si47 -1.29 9.61 13.91; Si48 1.44 12.35 13.85; Ge54 2.23 8.89 15.14; Si55 0.45 10.62 15.13; H81 2.65 8.49 16.57; O82 -0.12 11.01 16.61; F85 1.49 12.16 18.36; H86 2.27 11.55 18.40; O87 3.36 10.58 18.42; H88 3.04 9.71 18.12; H89 4.12 10.77 17.83", "saddle 1": "Si43 4.04 9.73 13.87; Ge46 1.28 6.95 13.92; Si47 -1.22 9.64 13.97; Si48 1.43 12.35 13.85; Ge54 2.14 8.90 15.12; Si55 0.35 10.85 15.35; H81 2.72 8.32 16.49; O82 -0.99 11.53 16.13; F85 1.29 11.20 16.83; H86 2.55 10.79 17.48; O87 3.36 10.29 17.85; H88 3.23 9.39 17.45; H89 4.25 10.67 17.41", "saddle 2": "Si43 4.06 9.69 13.85; Ge46 1.33 6.93 13.94; Si47 -1.27 9.62 14.01; Si48 1.44 12.38 13.81; Ge54 2.16 8.90 15.11; Si55 0.07 11.12 15.26; H81 2.88 8.29 16.44; O82 -1.20 12.11 15.71; F85 0.75 11.04 16.79; H86 2.31 10.85 17.42; O87 3.11 10.36 17.75; H88 3.01 9.46 17.30; H89 4.03 10.76 17.33", "saddle 3": "Si43 4.05 9.67 13.86; Ge46 1.35 6.92 13.96; Si47 -1.26 9.62 14.02; Si48 1.43 12.39 13.81; Ge54 2.25 8.80 15.20; Si55 0.01 11.19 15.26; H81 3.11 8.12 16.40; O82 -1.24 12.20 15.71; F85 0.71 11.03 16.76; H86 2.35 10.83 17.41; O87 3.16 10.37 17.76; H88 3.07 9.45 17.37; H89 4.12 10.78 17.29", "the path's end": "Si43 4.13 9.74 13.85; Ge46 1.31 6.93 13.96; Si47 -1.37 9.63 13.92; Si48 1.44 12.41 13.84; Ge54 3.00 8.14 15.22; Si55 -0.04 11.12 15.14; H81 4.09 7.06 15.44; O82 -1.07 12.06 16.01; F85 0.84 10.27 16.20; H86 2.20 10.67 17.65; O87 2.88 11.05 18.21; H88 2.61 8.58 16.63; H89 3.71 10.84 17.76"}, "run_times": ["search for the step's paths with the learned potential PET-MAD and D3(BJ) (89 atoms): 6,694 s on 16 vCPUs (AMD EPYC).", "starts for a second search with the learned potential PET-MAD and D3(BJ) (89 atoms): 231 s on 8 vCPUs (Intel Xeon).", "searches for saddles and their ends with a learned potential, and not DFT (89 atoms): 79 s on one shared H100.", "search for the lowest product with the learned potential PET-MAD and D3(BJ), 2 runs (86 to 89 atoms): 365 to 448 s each on 16 vCPUs (AMD EPYC, Intel Xeon).", "first guesses at the step's saddles with the learned potential PET-MAD and D3(BJ) (86 atoms): 357 s on 16 vCPUs (AMD EPYC).", "relaxations with a learned potential, and not DFT (86 atoms): 29 s on one shared H100.", "checks of the proposed structures with the learned potential PET-MAD and D3(BJ) (86 atoms): 20 s on 8 vCPUs (AMD EPYC).", "search for adsorbed complexes with the learned potential PET-MAD and D3(BJ), 2 runs (89 atoms): 420 to 691 s each on 16 vCPUs (AMD EPYC, Intel Xeon).", "single points of a molecule or a capped cluster in HSE06-D3(BJ), ωB97M-V, r²SCAN+rVV10, in a triple-zeta basis, in PySCF, 8 runs (24 to 29 atoms): 258 to 342 s each on 16 vCPUs (AMD EPYC, Intel Xeon).", "single points of a molecule or a capped cluster in HSE06-D3(BJ), ωB97M-V, r²SCAN+rVV10, in a triple-zeta basis, in PySCF, 3 runs (2 to 3 atoms): 10 to 12 s each on 8 vCPUs (AMD EPYC)."]}